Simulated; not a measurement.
{"material": "HfO2 with In on 3.12% of the cation sites and Nb on 3.12% of the cation sites, stress-free", "wanted": "its permittivity, stiffness and piezoelectric constants", "series": ["Fluorite oxides with 1 In on cation sites and 1 Nb on cation sites, in a cell of 32 formula units, stress-free: the host changes", "HfO2 with 1 X on cation sites and 1 Nb on cation sites, in a cell of 32 formula units, stress-free: the element X changes", "HfO2 with n In on cation sites and n Nb on cation sites, in a cell of 32 formula units, stress-free: the number n changes"], "method": "Plane-wave PAW DFT in our DFT code, at 0 K, in a neutral periodic cell of 32 formula units, Hf30InNbO64, with a smooth cutoff centred at 570 eV (510 in HSE06). Structures were searched with the learned potential PET-MAD, and relaxed on the forces of r²SCAN+rVV10. The cations are in one fixed quasi-random arrangement. The search for the tetragonal phase leans against forms in which Hf and Zr lose their eighth bond, so such a form can lie lower. The cell's edges are relaxed and its angles held, but for the monoclinic one. Values in r²SCAN, PBEsol, LDA and HSE06 are each relaxed again in that functional, on its own lattice. Gaps are between the last filled and the first empty level on four k-points that include Γ, after a search for lower electronic states. Optical permittivities and Born charges are by perturbation theory, on k-points that our DFT code refines. The ions' harmonic response, the stiffness and the Berry phases are by finite differences on the k-point (¼, ¼, ¼), and in HSE06 on those four points.", "definitions": "Permittivities are relative and at fixed strain, stiffnesses are at fixed field, and piezoelectric constants are the proper ones. All are those of one domain, with no part from moving walls, hopping defects or a change of phase. Axes 1, 2 and 3 are x, y and z, which lie along or near each cell's a, b and c. In the polar phase a is the long axis, and c points along the polarisation as counted from the fluorite structure. The tetragonal phase has a cell like the fluorite's, and its fourfold axis is that of its largest shift, which is usually a. d33f is along c, with the plane across it clamped. A mean is a third of the trace. The effective polar frequency is that at which one vibration with all the Born charges' strength would give the ions' part of the permittivity. The shifts are means along axis 3, for a field or a strain along it, and linearity is tested only there. Coordinations are Hoppe's effective ones.", "known_errors": ["Mean errors of r²SCAN+rVV10 against measurements at room temperature, with marks that were set beforehand: monoclinic and polar fluorites' static permittivity, 17% on 4 values (mark 25%); bulk yttria-stabilised zirconia's static permittivity, 21% on 4 values (mark 20%) and 44% on 1 change with doping, which misses; doped tetragonal and cubic films' static permittivity, 41% on 6 values (mark 25%), which misses; yttria-stabilised zirconia's optical permittivity, 9% on 1 value (mark 10%).", "For HfO2 and its alloys alone, the sizes were off by these amounts: static permittivity −31 to +145% (8 values).", "For ZrO2 and its alloys alone, the sizes were off by these amounts: static permittivity −11 to +27% (6 values); optical permittivity +9% (1 value).", "Laboratories differ by up to about half on these permittivities. Stiffnesses, piezoelectric constants, strained films and uncompensated vacancies weren't checked against measurements.", "Against denser k-meshes, in one or two doped cells, the semilocal permittivities, stiffnesses and e33 moved by 0.2% at most, and the shears' e by under 2%, but the one k-point splits tetragonal HfO2's two equal principal values by up to 6%.", "In 16 polar cells VASP, along our DFT code's patterns of shifts, differed on average by 2.9% in the ions' part of ε33, 3.7% in e33 and 0.6% in C33.", "In 3 doped hafnias, the standard deviation between two or three quasi-random arrangements was 0 to 2% in the monoclinic phase's mean static permittivity, 1 to 5% in the polar one's, 18 to 39% in the tetragonal one's and 7 to 43% in e33.", "In 5 doped zirconias, the standard deviation between two or three quasi-random arrangements was 0 to 1% in the monoclinic phase's mean static permittivity, 1 to 10% in the polar one's, 2 to 7% in the tetragonal one's and 3 to 32% in e33."], "doubts": ["Some of these results are doubtful; see the notes after them."], "phases": {"polar orthorhombic (Pca2₁)": {"mean_static_permittivity": {"r²SCAN+rVV10": 21.4, "r²SCAN": 22.2, "PBEsol": 22.8, "LDA": 21.5, "HSE06": 21.4}, "static_permittivity_11_22_33": {"r²SCAN+rVV10": [19.2, 23.3, 21.8], "r²SCAN": [19.6, 24.2, 22.6], "PBEsol": [20.4, 25.2, 22.8], "LDA": [19.4, 23.8, 21.3], "HSE06": [18.8, 23.2, 22.1]}, "mean_optical_permittivity": {"r²SCAN+rVV10": 4.79, "r²SCAN": 4.76, "PBEsol": 5.2, "LDA": 5.22, "HSE06": 4.46}, "e33_C_per_m2": {"r²SCAN+rVV10": -1.4, "r²SCAN": -1.3, "PBEsol": -1.34, "LDA": -1.47, "HSE06": -1.34}, "e31_C_per_m2": {"r²SCAN+rVV10": -1.73, "r²SCAN": -2.05, "PBEsol": -1.71, "LDA": -1.39, "HSE06": -2.13}, "e32_C_per_m2": {"r²SCAN+rVV10": -1.48, "r²SCAN": -1.51, "PBEsol": -1.43, "LDA": -1.37, "HSE06": -1.47}, "e15_C_per_m2": {"r²SCAN+rVV10": -0.25, "r²SCAN": -0.32, "PBEsol": -0.25, "LDA": -0.17, "HSE06": -0.35}, "e24_C_per_m2": {"r²SCAN+rVV10": 0.65, "r²SCAN": 0.64, "PBEsol": 0.69, "LDA": 0.71, "HSE06": 0.55}, "d33_pm_per_V": {"r²SCAN+rVV10": -2.0, "r²SCAN": -1.5, "PBEsol": -1.9, "LDA": -2.5, "HSE06": -1.6}, "d31_pm_per_V": {"r²SCAN+rVV10": -3.1, "r²SCAN": -4.5, "PBEsol": -3.2, "LDA": -1.8, "HSE06": -4.9}, "d32_pm_per_V": {"r²SCAN+rVV10": -1.8, "r²SCAN": -1.6, "PBEsol": -1.8, "LDA": -1.7, "HSE06": -1.4}, "d15_pm_per_V": {"r²SCAN+rVV10": -2.6, "r²SCAN": -3.6, "PBEsol": -2.8, "LDA": -1.7, "HSE06": -3.9}, "d24_pm_per_V": {"r²SCAN+rVV10": 6.7, "r²SCAN": 6.7, "PBEsol": 7.7, "LDA": 7.5, "HSE06": 5.6}, "d33f_pm_per_V": {"r²SCAN+rVV10": -3.49, "r²SCAN": -3.22, "PBEsol": -3.5, "LDA": -3.69, "HSE06": -3.27}, "C11_C22_C33_GPa": {"r²SCAN+rVV10": [399, 413, 402], "r²SCAN": [371, 411, 404], "PBEsol": [379, 393, 384], "LDA": [421, 413, 398], "HSE06": [360, 417, 409]}, "C23_C13_C12_GPa": {"r²SCAN+rVV10": [134, 116, 154], "r²SCAN": [132, 106, 141], "PBEsol": [130, 115, 149], "LDA": [140, 132, 170], "HSE06": [132, 100, 137]}, "C44_C55_C66_GPa": {"r²SCAN+rVV10": [97, 97, 139], "r²SCAN": [95, 90, 133], "PBEsol": [89, 90, 130], "LDA": [95, 99, 141], "HSE06": [97, 88, 132]}, "Hill_bulk_and_shear_moduli_GPa": {"r²SCAN+rVV10": [224, 119], "r²SCAN": [215, 115], "PBEsol": [216, 111], "LDA": [235, 118], "HSE06": [213, 116]}, "gap_eV": {"r²SCAN+rVV10": 3.53, "r²SCAN": 3.54, "PBEsol": 3.12, "LDA": 3.14, "HSE06": 4.76}, "lattice_constants_A": {"r²SCAN+rVV10": [5.232, 5.017, 5.045], "r²SCAN": [5.249, 5.028, 5.061], "PBEsol": [5.23, 5.017, 5.043], "LDA": [5.183, 4.976, 4.999], "HSE06": [5.248, 5.032, 5.062]}, "what_explains_them_in_r²SCAN+rVV10": {"volume_per_cation_site_A3": 33.11, "density_g_per_cm3": 10.324, "by_element": {"In": {"coordination": 6.7, "bond_A": 2.196, "bader_charge_e": 2.04, "mean_born_charge_e": 3.69, "shift_against_O_pm_per_MV_per_cm": 0.73, "shift_against_O_pm_per_percent_of_strain": -1.29}, "Hf": {"coordination": 6.8, "bond_A": 2.131, "bader_charge_e": 2.73, "mean_born_charge_e": 5.21, "shift_against_O_pm_per_MV_per_cm": 0.68, "shift_against_O_pm_per_percent_of_strain": -1.02}, "Nb": {"coordination": 6.5, "bond_A": 2.045, "bader_charge_e": 2.88, "mean_born_charge_e": 6.16, "shift_against_O_pm_per_MV_per_cm": 0.7, "shift_against_O_pm_per_percent_of_strain": -0.97}, "O": {"coordination": 3.4, "bond_A": 2.128, "bader_charge_e": -1.36, "mean_born_charge_e": -2.6}}, "largest_shear_stress_that_the_held_shape_leaves_GPa": 0.2, "anions'_mean_polar_shift_A": 0.286, "effective_polar_frequency_per_cm": 309, "ions'_part_of_the_permittivity_33": {"linear": 17.1, "between fields of ±1 MV/cm": 17.1}, "with_the_ions_clamped": {"e33_C_per_m2": 0.62, "C33_GPa": 452}, "ions'_part_of_e33_C_per_m2": {"linear": -2.03, "between strains of ±0.5%": -2.03}}}, "tetragonal (P4₂/nmc)": {"mean_static_permittivity": {"r²SCAN+rVV10": 85.8, "r²SCAN": 59.1, "PBEsol": 95.0, "LDA": 63.9, "HSE06": 53.1}, "static_permittivity's_principal_values": {"r²SCAN+rVV10": [17.0, 113.5, 126.9], "r²SCAN": [17.5, 70.3, 89.4], "PBEsol": [18.2, 124.5, 142.2], "LDA": [18.2, 83.0, 90.6], "HSE06": [17.7, 63.0, 78.7]}, "mean_optical_permittivity": {"r²SCAN+rVV10": 4.79, "r²SCAN": 4.75, "PBEsol": 5.22, "LDA": 5.26, "HSE06": 4.46}, "Hill_bulk_and_shear_moduli_GPa": {"r²SCAN+rVV10": [157, 44]}, "gap_eV": {"r²SCAN+rVV10": 3.84, "r²SCAN": 3.82, "PBEsol": 3.42, "LDA": 3.39, "HSE06": 5.06}, "lattice_constants_A": {"r²SCAN+rVV10": [5.188, 5.05, 5.048], "r²SCAN": [5.217, 5.072, 5.063], "PBEsol": [5.181, 5.049, 5.047], "LDA": [5.113, 5.006, 5.005], "HSE06": [5.208, 5.073, 5.063]}, "share_of_Hf_and_Zr_with_eight_bonds_of_those_that_vacancies_allow": {"r²SCAN+rVV10": 1.0, "r²SCAN": 0.77, "PBEsol": 1.0, "LDA": 1.0, "HSE06": 0.73}, "what_explains_them_in_r²SCAN+rVV10": {"volume_per_cation_site_A3": 33.06, "density_g_per_cm3": 10.338, "by_element": {"In": {"coordination": 6.0, "bond_A": 2.175, "bader_charge_e": 2.03, "mean_born_charge_e": 3.61, "shift_against_O_pm_per_MV_per_cm": 6.21}, "Hf": {"coordination": 6.6, "bond_A": 2.136, "bader_charge_e": 2.74, "mean_born_charge_e": 5.28, "shift_against_O_pm_per_MV_per_cm": 4.86}, "Nb": {"coordination": 4.3, "bond_A": 1.923, "bader_charge_e": 2.85, "mean_born_charge_e": 6.01, "shift_against_O_pm_per_MV_per_cm": 5.1}, "O": {"coordination": 3.2, "bond_A": 2.129, "bader_charge_e": -1.36, "mean_born_charge_e": -2.63}}, "anions'_mean_tetragonal_shift_along_a_b_c_A": [0.28, 0.02, 0.02], "effective_polar_frequency_per_cm": 140, "ions'_part_of_the_permittivity_33": {"linear": 116.2, "between fields of ±1 MV/cm": 118.0}}}, "monoclinic (P2₁/c)": {"mean_static_permittivity": {"r²SCAN+rVV10": 17.7, "r²SCAN": 18.1, "PBEsol": 18.7, "LDA": 17.9, "HSE06": 17.4}, "static_permittivity's_principal_values": {"r²SCAN+rVV10": [14.5, 18.5, 20.2], "r²SCAN": [14.8, 18.8, 20.6], "PBEsol": [15.3, 19.4, 21.5], "LDA": [14.5, 18.6, 20.5], "HSE06": [14.6, 18.0, 19.8]}, "mean_optical_permittivity": {"r²SCAN+rVV10": 4.64, "r²SCAN": 4.6, "PBEsol": 5.02, "LDA": 5.05, "HSE06": 4.31}, "Hill_bulk_and_shear_moduli_GPa": {"r²SCAN+rVV10": [188, 102]}, "gap_eV": {"r²SCAN+rVV10": 3.45, "r²SCAN": 3.4, "PBEsol": 3.01, "LDA": 3.06, "HSE06": 4.59}, "lattice_constants_A": {"r²SCAN+rVV10": [5.259, 5.088, 5.182], "r²SCAN": [5.295, 5.112, 5.18], "PBEsol": [5.273, 5.096, 5.174], "LDA": [5.213, 5.047, 5.141], "HSE06": [5.303, 5.125, 5.17]}, "what_explains_them_in_r²SCAN+rVV10": {"angles_deg": [90.0, 90.0, 99.2], "volume_per_cation_site_A3": 34.23, "density_g_per_cm3": 9.986, "by_element": {"In": {"coordination": 6.6, "bond_A": 2.189, "bader_charge_e": 2.04, "mean_born_charge_e": 3.66, "shift_against_O_pm_per_MV_per_cm": 0.49}, "Hf": {"coordination": 6.7, "bond_A": 2.125, "bader_charge_e": 2.72, "mean_born_charge_e": 5.15, "shift_against_O_pm_per_MV_per_cm": 0.5}, "Nb": {"coordination": 6.5, "bond_A": 2.042, "bader_charge_e": 2.88, "mean_born_charge_e": 6.12, "shift_against_O_pm_per_MV_per_cm": 0.58}, "O": {"coordination": 3.4, "bond_A": 2.125, "bader_charge_e": -1.35, "mean_born_charge_e": -2.57}}, "effective_polar_frequency_per_cm": 343, "ions'_part_of_the_permittivity_33": {"linear": 13.7, "between fields of ±1 MV/cm": 13.8}}}}, "changes": {"from": "HfO2, stress-free", "the polar phase's mean static permittivity": {"r²SCAN+rVV10": 0.5, "r²SCAN": 0.6, "PBEsol": 0.5, "LDA": 0.4, "HSE06": 0.6, "methods_agree_on_the_sign": "yes"}, "the polar phase's e33, in C/m²": {"r²SCAN+rVV10": 0.0, "r²SCAN": -0.03, "PBEsol": 0.0, "LDA": 0.0, "HSE06": -0.04, "methods_agree_on_the_sign": "too close to tell"}, "the polar phase's d33 with its plane clamped, in pm/V": {"r²SCAN+rVV10": -0.07, "r²SCAN": -0.12, "PBEsol": -0.08, "LDA": -0.05, "HSE06": -0.16, "methods_agree_on_the_sign": "too close to tell"}, "the tetragonal phase's mean static permittivity": {"r²SCAN+rVV10": 6.2, "r²SCAN": -63.0, "PBEsol": 9.6, "LDA": 7.7, "HSE06": -28.2, "methods_agree_on_the_sign": "no"}, "the monoclinic phase's mean static permittivity": {"r²SCAN+rVV10": 0.4, "r²SCAN": 0.5, "PBEsol": 0.5, "LDA": 0.4, "HSE06": 0.4, "methods_agree_on_the_sign": "yes"}}, "r²SCAN+rVV10_structure_of_the_polar_phase": {"cell_A": [[10.464, 0.0, 0.0], [0.0, 10.034, 0.0], [0.0, 0.0, 10.089]], "fractional_positions": {"In": "0.9848 0.9942 0.9971", "Hf": "0.9829 0.9912 0.5010; 0.0164 0.7598 0.7506; 0.0154 0.7606 0.2495; 0.9845 0.4908 0.0003; 0.9844 0.4910 0.4995; 0.0177 0.2574 0.7479; 0.0168 0.2573 0.2490; 0.7666 0.9898 0.7503; 0.7676 0.9917 0.2502; 0.7363 0.7609 0.0041; 0.7335 0.7591 0.4999; 0.7664 0.4914 0.2491; 0.7326 0.2567 0.0015; 0.7345 0.2582 0.4990; 0.4843 0.9903 0.9997; 0.4834 0.9924 0.5000; 0.5136 0.7589 0.7480; 0.5162 0.7594 0.2501; 0.4833 0.4915 0.0010; 0.4833 0.4927 0.4991; 0.5165 0.2580 0.7511; 0.5156 0.2589 0.2507; 0.2653 0.9904 0.7515; 0.2657 0.9906 0.2494; 0.2334 0.7589 0.0004; 0.2323 0.7587 0.4994; 0.2667 0.4904 0.7501; 0.2655 0.4915 0.2501; 0.2330 0.2578 0.0009; 0.2345 0.2583 0.4993", "Nb": "0.7671 0.4910 0.7517", "O": "0.8653 0.8480 0.8713; 0.8820 0.8534 0.6241; 0.8672 0.8553 0.3764; 0.8777 0.8498 0.1279; 0.9313 0.5834 0.8119; 0.8126 0.5864 0.5755; 0.9325 0.5902 0.3209; 0.8156 0.5874 0.0666; 0.8613 0.3586 0.8713; 0.8828 0.3563 0.6258; 0.8663 0.3556 0.3748; 0.8833 0.3554 0.1235; 0.9313 0.0909 0.8082; 0.8134 0.0878 0.5665; 0.9342 0.0896 0.3205; 0.8126 0.0913 0.0729; 0.6176 0.8879 0.8747; 0.6323 0.8950 0.6249; 0.6170 0.8945 0.3757; 0.6318 0.8966 0.1255; 0.6876 0.6496 0.8127; 0.5648 0.6620 0.5671; 0.6843 0.6605 0.3188; 0.5676 0.6606 0.0678; 0.6197 0.3984 0.8729; 0.6388 0.3980 0.6288; 0.6166 0.3955 0.3765; 0.6321 0.3947 0.1252; 0.6819 0.1586 0.8211; 0.5652 0.1637 0.5688; 0.6833 0.1616 0.3188; 0.5636 0.1622 0.0678; 0.3676 0.8536 0.8747; 0.3825 0.8548 0.6251; 0.3666 0.8549 0.3752; 0.3849 0.8545 0.1246; 0.4349 0.5896 0.8190; 0.3156 0.5898 0.5693; 0.4340 0.5895 0.3188; 0.3168 0.5891 0.0691; 0.3686 0.3546 0.8749; 0.3855 0.3559 0.6248; 0.3668 0.3556 0.3750; 0.3821 0.3545 0.1254; 0.4349 0.0876 0.8176; 0.3154 0.0888 0.5688; 0.4347 0.0891 0.3192; 0.3165 0.0874 0.0674; 0.1202 0.8930 0.8742; 0.1319 0.8946 0.6256; 0.1163 0.8958 0.3763; 0.1378 0.8885 0.1292; 0.1818 0.6580 0.8189; 0.0641 0.6610 0.5682; 0.1830 0.6601 0.3197; 0.0642 0.6600 0.0672; 0.1159 0.3941 0.8748; 0.1345 0.3955 0.6241; 0.1165 0.3948 0.3749; 0.1327 0.3982 0.1249; 0.1849 0.1613 0.8179; 0.0655 0.1624 0.5670; 0.1853 0.1610 0.3190; 0.0692 0.1659 0.0716"}}, "notes_on_the_results": {"doubts": ["In r²SCAN and HSE06 the tetragonal cell has distorted with the cell's own period, and only 73 to 77% of the Hf and Zr that could have eight bonds keep them. That can halve its permittivity. The other methods are in a less distorted form.", "The methods disagree widely on the tetragonal phase's mean static permittivity: from 53.1 to 95.0."]}, "run_times": ["one phase's search with PET-MAD, and its r²SCAN+rVV10 relaxations in our DFT code, 6 runs (96 atoms): 200 to 797 s each on 8 vCPUs (AMD EPYC).", "r²SCAN+rVV10 relaxations and responses to fields and strains, for 3 phases, in our DFT code (96 atoms): 228 s on one H200.", "the phases relaxed again in r²SCAN, in our DFT code, with steps from PET-MAD (96 atoms): 248 s on 8 vCPUs (AMD EPYC).", "r²SCAN relaxations and responses to fields and strains, for 3 phases, in our DFT code (96 atoms): 148 s on one H200.", "the phases relaxed again in PBEsol, in our DFT code, with steps from PET-MAD (96 atoms): 161 s on 8 vCPUs (AMD EPYC).", "PBEsol relaxations and responses to fields and strains, for 3 phases, in our DFT code (96 atoms): 132 s on one H200.", "the phases relaxed again in LDA, in our DFT code, with steps from PET-MAD (96 atoms): 152 s on 8 vCPUs (AMD EPYC).", "LDA relaxations and responses to fields and strains, for 3 phases, in our DFT code (96 atoms): 106 s on one H200.", "HSE06 relaxations and responses to fields and strains, for 3 phases, in our DFT code (96 atoms): 516 s on one H200."]}